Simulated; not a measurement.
{"formula": "Fe2Rh4Pt3", "space_group": "P-1", "property": "orbital make-up of the electronic states", "method": {"name": "r²SCAN, with Löwdin's projections of the states", "program": "our DFT code", "known_error": "In our tests on 61 crystals, our DFT code and VASP agreed within 0.05 eV on a centre and 1 point on a share nine times in ten, but another choice of orbitals often changes a share by 10 to 60% of itself, and typically moves a centre by 0.1 eV, or by 0.3 for an early metal's d and 0.7 for a metal's p."}, "notes": ["Our DFT code projects the states on free atoms' orbitals, made orthogonal by Löwdin's method, and our own script averages over energy, so counts and shares are approximate.", "A shell's centre is the mean energy of the middle 80% of its filled states, over all its element's atoms, and its marks are the means around their 10% and 90% points. Its count includes its share of the bonds, so a formally empty shell has one too.", "Energies are from the Fermi level, and states are counted down to −12 eV. A shell may have gaps between its marks, so its centre is a mean and needn't be a level. Weight in a distant band can pull a mark far out, and the centre too.", "Densities of states are of both spins, and are converged to about 5%, except beside narrow peaks and in dips. Those at the Fermi level are averaged over about 0.1 eV, so beside a steep edge they take in its tail.", "The rest of the states lies in shells that aren't named, such as most elements' outer s, or in no orbital, as between the atoms. Most metals' empty p shells aren't projected on, so their neighbours' counts and shares take in part of that weight.", "These states are calculated without spin–orbit coupling, which would split Pt 5d.", "The remaining notes are on the crystal's structure and ground state.", "r²SCAN puts the magnetic metals Cr, Fe and Co too low in energy beside many of their compounds, so one that has been made can seem unstable, most of all where that element is among its competing phases.", "r²SCAN can give a metal moments that are too large, or that the real one lacks, and can choose the wrong order."], "values": {"filled_shells": {"Fe 3d": {"electrons_per_atom": 6.4, "centre_eV": -3.61, "lower_mark_eV": -5.6, "upper_mark_eV": -1.0}, "Rh 4d": {"electrons_per_atom": 8.3, "centre_eV": -2.75, "lower_mark_eV": -5.6, "upper_mark_eV": -0.5}, "Pt 5d": {"electrons_per_atom": 8.9, "centre_eV": -3.81, "lower_mark_eV": -6.0, "upper_mark_eV": -1.0}}, "states_at_the_fermi_level_per_eV_per_atom": 1.11, "mean_states_per_eV_per_atom_in_ranges_from_the_fermi_level": {"−1.5 to 0 eV": 1.21, "−0.3 to 0 eV": 1.23, "0 to 0.3 eV": 0.94, "0 to 1.5 eV": 0.95}, "shares_at_the_fermi_level_percent": {"Rh 4d": 58, "Pt 5d": 23, "Fe 3d": 11, "the rest": 8}, "states_at_the_fermi_level_per_eV_per_atom_of_its_element": {"Fe 3d": 0.57, "Rh 4d": 1.44, "Pt 5d": 0.77}}, "structure": {"cell": {"a": 4.67, "b": 4.708, "c": 6.606, "alpha": 89.48, "beta": 89.15, "gamma": 60.57}, "sites": [["Fe", "2i", 0.3263, 1.0004, 0.3301], ["Rh", "2i", 0.3378, 0.3313, 1.0002], ["Rh", "2i", 0.3461, 0.6703, 0.6621], ["Pt", "1a", 0, 0, 0], ["Pt", "2i", 0.012, 0.3255, 0.6616]], "relaxed_in": "r²SCAN", "starting_structure": "a calculated one from the Alexandria database"}, "ground_state": {"method": "r²SCAN", "program": "our DFT code", "energy_above_hull_meV_per_atom": 77, "magnetic_order": "antiferromagnetic"}, "notes_on_the_results": {"notes": ["Within 1.5 eV of the Fermi level the density of states, per eV and atom and averaged over about 0.1 eV, is highest (1.44) at the lower end of that range. Within 1.5 eV of the Fermi level it is lowest (0.77) at +0.85 eV."]}, "run_times": {"this_property": ["Our DFT code, r²SCAN single point with density of states (18 atoms, 243 k-points, 1,280-point k-mesh for the density of states, spin-polarised): 4.1 min on 16 vCPUs (AMD EPYC)."]}}